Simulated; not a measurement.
{"formula": "Rh4AuAl5", "space_group": "P4/mmm", "property": "plasma frequency and Fermi velocity", "method": {"name": "r²SCAN", "program": "The DFT code and BoltzTraP2 26.3.1", "known_error": "In our tests on 28 metals, its plasma frequencies missed the measured ones by 13% in the median and were mostly too high, most of all in the magnets Fe and FeSn, at 1.7 and 2.6 times the measured."}, "notes": ["BoltzTraP2 interpolated the bands from 952 irreducible k-points. The sums over the Fermi surface are at 300 K, without spin–orbit coupling. The plasma frequency is Drude's, unscreened. All electrons are taken to have one mean free path λ, which isn't calculated. Correlations that make electrons heavier are left out."], "values": {"plasma_frequency_eV": 4.95, "rms_fermi_velocity_1e5_m_per_s": 7.49, "resistivity_times_mean_free_path_1e-16_ohm_m2": 16.2, "lowest_plasma_frequency_eV": 4.9, "highest_plasma_frequency_eV": 5.06, "resistivity_times_mean_free_path_along_best_axis_1e-16_ohm_m2": 15.7, "resistivity_times_mean_free_path_along_worst_axis_1e-16_ohm_m2": 16.5}, "structure": {"cell": {"a": 2.976, "c": 15.559}, "sites": [["Rh", "2g", 0, 0, 0.2102], ["Rh", "2g", 0, 0, 0.404], ["Au", "1a", 0, 0, 0], ["Al", "1d", 0.5, 0.5, 0.5], ["Al", "2h", 0.5, 0.5, 0.115], ["Al", "2h", 0.5, 0.5, 0.3071]], "relaxed_in": "r²SCAN", "starting_structure": "a calculated one from the Alexandria database"}, "ground_state": {"method": "r²SCAN", "program": "dft", "energy_above_hull_meV_per_atom": 34, "magnetic_order": "none"}, "notes_on_the_results": {"notes": ["The plasma frequency is 4.90 eV in the ab plane and 5.06 along c, with a root mean square of 4.95. On their own k-mesh, these sums have 0.23 states per eV and atom at the Fermi level.", "The resistivity times λ is 16.5 × 10⁻¹⁶ Ω m² in the ab plane and 15.7 along c, with a harmonic mean of 16.2."]}, "run_times": {"this_property": ["r²SCAN single point with band energies (10 atoms, 507 k-points, bands at 63 k-points): 13 s on 4 vCPUs (AMD EPYC).", "r²SCAN single point with band energies, 6 runs (10 atoms, 507 k-points): from 8 s (bands at 156 k-points) to 19 s (bands at 952 k-points) on 16 vCPUs (AMD EPYC), summing to 67 s.", "BoltzTraP2, band interpolation and Boltzmann transport, 4 runs (10 atoms, 10 bands): from 12 s (63 irreducible k-points) to 20 s (952 irreducible k-points) on 4 vCPUs (AMD EPYC), summing to 59 s.", "Together these used 23 vCPU-minutes."]}}